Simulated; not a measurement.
{"formula": "CdGaBrCl4", "space_group": "C2/m", "property": "Bader charges", "method": {"name": "r²SCAN+rVV10, with Bader's analysis of the density", "program": "our DFT code", "known_error": "In our tests on over 100 crystals, our DFT code's and VASP's mean charges of an element differed by 0.01 e in the median, and by about 0.3 e at most, in perchlorates, where our DFT code's match a calculation with all the electrons."}, "notes": ["A Bader charge is not an oxidation state: in a salt it's usually smaller, and in an alloy it also counts how the atoms share the space.", "Our own script averages the atoms' charges, and gives any maximum of the density on a bond between two like atoms of a non-metal or metalloid to those atoms.", "The remaining notes are on the crystal's structure and ground state.", "The gap of a halide in r²SCAN+rVV10 is typically 25 to 35% too narrow, by our tests."], "structure": {"cell": {"a": 14.489, "b": 7.182, "c": 9.155, "beta": 94.97}, "sites": [["Cd", "4i", 0.1052, 0, 0.0966], ["Ga", "4i", 0.3615, 0, 0.7192], ["Br", "4i", 0.0597, 0, 0.8131], ["Cl", "4i", 0.3287, 0, 0.4892], ["Cl", "4i", 0.5027, 0, 0.8051], ["Cl", "8j", 0.2138, 0.2606, 0.1812]], "relaxed_in": "r²SCAN+rVV10", "starting_structure": "a calculated one from the Alexandria database"}, "values": {"mean_charges_e": {"Cd": 1.11, "Ga": 1.64, "Br": -0.47, "Cl": -0.57}, "mean_basin_volumes_Å3": {"Cd": 20.3, "Ga": 11.2, "Br": 38.0, "Cl": 34.0}}, "ground_state": {"method": "r²SCAN+rVV10", "program": "our DFT code", "energy_above_hull_meV_per_atom": 94, "magnetic_order": "none"}, "notes_on_the_results": {"notes": ["The basins leave out 13% of the cell, where the density is under 0.001 electrons per bohr³."]}, "run_times": {"this_property": ["Our DFT code, r²SCAN+rVV10 single point with Bader charges (14 atoms, 96 k-points): 19 s on 16 vCPUs (Intel Xeon)."]}}